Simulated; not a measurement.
{"formula": "MgCrP2O7", "space_group": "C2", "property": "electric field gradients and quadrupole couplings", "method": {"name": "r²SCAN+U (U = 1 eV on Cr)", "program": "dft", "known_error": "In our tests on 74 crystals, none a known magnet or with a U, 83 quadrupole couplings lay typically 10% from the measured ones, but small ones can be far off, and in four salts with nearly degenerate d orbitals Fe's Mössbauer splittings were mostly 1.6 to 3 times too large."}, "notes": ["The gradients are for atoms at rest. Vzz is the tensor's principal value of largest size. A coupling is the size of eQVzz/h, for the isotope's tabulated quadrupole moment Q (Stone, IAEA, INDC(NDS)-0833, 2021). A site's number counts its element's sites in the structure's order.", "The gradients are those of the magnetic state, whose order, uneven filling of the orbitals or slight distortion can give a site a gradient or an asymmetry that the structure's symmetry forbids. Where it makes a site's atoms differ, the largest is given. An NQR line leaves out the hyperfine field of that order, which would split it.", "The remaining notes are on the crystal's structure and ground state.", "In our tests on oxides, the gap in r²SCAN with a U missed measured ones by 0.5 eV on average, and was about as often too wide as too narrow.", "r²SCAN+U can choose the wrong magnetic order, or give one to a crystal that really has none."], "caution": "The crystal's structure or ground state is in some doubt; see the notes after the results.", "values": {"sites": {"Mg": {"Vzz_1e21_V_per_m2": 2.03, "asymmetry": 0.22, "Vzz_axis": "at 88° to its shortest bond (to O)", "isotope": "25Mg", "quadrupole_coupling_size_MHz": 9.75, "highest_NQR_line_MHz": 2.9}, "Cr": {"Vzz_1e21_V_per_m2": -5.16, "asymmetry": 0.1, "isotope": "53Cr", "quadrupole_coupling_size_MHz": 18.7, "highest_NQR_line_MHz": 9.37}, "P": {"Vzz_1e21_V_per_m2": 6.13, "asymmetry": 0.18}, "O1": {"Vzz_1e21_V_per_m2": 14.3, "asymmetry": 0.24, "isotope": "17O", "quadrupole_coupling_size_MHz": 8.87, "highest_NQR_line_MHz": 2.63}, "O2": {"Vzz_1e21_V_per_m2": 9.7, "asymmetry": 0.4, "isotope": "17O", "quadrupole_coupling_size_MHz": 6.01, "highest_NQR_line_MHz": 1.75}, "O3": {"Vzz_1e21_V_per_m2": 8.83, "asymmetry": 0.47, "isotope": "17O", "quadrupole_coupling_size_MHz": 5.47, "highest_NQR_line_MHz": 1.58}, "O4": {"Vzz_1e21_V_per_m2": 9.45, "asymmetry": 0.59, "isotope": "17O", "quadrupole_coupling_size_MHz": 5.85, "highest_NQR_line_MHz": 1.66}}}, "structure": {"cell": {"a": 6.637, "b": 8.337, "c": 4.529, "beta": 105.02}, "sites": [["Mg", "2a", 0, 0, 0], ["Cr", "2a", 0, 0.3773, 0], ["P", "4c", 0.208, 0.677, 0.4098], ["O", "2b", 0, 0.6277, 0.5], ["O", "4c", 0.1268, 0.1865, 0.284], ["O", "4c", 0.1859, 0.8339, 0.2429], ["O", "4c", 0.2372, 0.5343, 0.2115]], "relaxed_in": "r²SCAN+U (U = 1 eV on Cr)", "starting_structure": "a calculated one from the Materials Project"}, "ground_state": {"method": "r²SCAN+U", "program": "dft", "energy_above_hull_meV_per_atom": 25, "magnetic_order": "antiferromagnetic", "kind_of_order_is_decided_in_this_method": false}, "notes_on_the_results": {"notes": ["The remaining notes are on the crystal's structure and ground state.", "Another structure of this formula, one from the Materials Project in space group P-1, lies 14 meV per atom below the crystal.", "The magnetic order is undecided, since the lowest states are too close to rank with confidence.", "The electrons with a U may settle in several states, and this is the lowest that a search found in this cell."]}, "run_times": {"this_property": ["r²SCAN+U single point with electric field gradients (22 atoms, 192 k-points, spin-polarised): 24 s on 16 vCPUs (AMD EPYC)."]}}